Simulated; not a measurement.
{"formula": "C13H8F2N4S", "space_group": "C2/c", "property": "effective masses", "method": {"name": "r²SCAN+rVV10 without spin–orbit coupling or phonons, as the bare bands' conductivity masses, averaged over each edge's carriers at 300 K", "program": "The DFT code and BoltzTraP2 26.3.1"}, "notes": ["A carrier's mass is the harmonic mean over directions.", "The distance to the next band is the least at one k-point, among the states within 0.1 eV of the edge.", "A density-of-states mass gives the effective density of states at 300 K, and can lie under the conductivity mass where a band isn't parabolic.", "Values are capped at 50 mₑ. A heavier mass is only rough, and the interpolation's noise can make it far too light.", "Coordinates of k are in the reciprocal axes of the conventional cell."], "caution": "Some of these results are doubtful; see the notes after them.", "structure": {"cell": {"a": 14.465, "b": 12.467, "c": 6.817, "beta": 92.03}, "sites": [["C", "4e", 0, 0.0034, 0.25], ["C", "8f", 0.0703, 0.3295, 0.9284], ["C", "8f", 0.1029, 0.2488, 0.8087], ["C", "8f", 0.13, 0.4133, 0.9711], ["C", "8f", 0.1914, 0.2499, 0.7364], ["C", "8f", 0.2195, 0.4174, 0.9065], ["C", "8f", 0.2497, 0.3348, 0.7877], ["H", "8f", 0.0019, 0.3281, 0.9873], ["H", "8f", 0.1798, 0.1633, 0.2619], ["H", "8f", 0.214, 0.1848, 0.6448], ["H", "8f", 0.2352, 0.0166, 0.052], ["N", "8f", 0.0459, 0.1581, 0.7651], ["N", "8f", 0.0769, 0.0595, 0.775], ["S", "4e", 0, 0.1388, 0.25], ["F", "8f", 0.0983, 0.4941, 0.0808]], "relaxed_in": "r²SCAN+rVV10", "starting_structure": "a measured one from the Crystallography Open Database"}, "values": {"electron_mass_mₑ": 4.4, "electron_masses_by_direction_mₑ": {"at 26° from [101]": 3.4, "along b": 3.5, "at 14° from [10−1]": 9.7}, "electron_density_of_states_mass_mₑ": 4.0, "effective_density_of_conduction_states_at_300_K_per_cm3": 2e+20, "conduction_bottom_at": "Γ", "distance_to_the_next_conduction_band_eV": 0.18, "hole_mass_mₑ": 7.3, "hole_masses_by_direction_mₑ": {"along c": 2.6, "normal to the bc plane": "over 50", "along b": "over 50"}, "hole_density_of_states_mass_mₑ": 8.1, "effective_density_of_valence_states_at_300_K_per_cm3": 5.8e+20, "valence_top_at": "zone-boundary point k = (1, 0, 0)", "distance_to_the_next_valence_band_eV": 0.09}, "ground_state": {"method": "r²SCAN+rVV10", "program": "dft", "energy_above_hull_meV_per_atom": 404, "magnetic_order": "none"}, "notes_on_the_results": {"notes": ["Holes, whose edge lies at the zone-boundary point k = (1, 0, 0): 2.60 mₑ along c, 70 normal to the bc plane and 76 along b, with a harmonic mean of 7.27. Their density-of-states mass, with all bands and valleys, is 8.12 mₑ. At the edge's own wavevector, the next band lies 0.17 eV lower. Among the states within 0.1 eV of the edge, that vertical distance falls to about 0.09 eV.", "HSE06 puts the valence top near k = (0, 0.5, 0), so the holes' masses may differ from these.", "The remaining notes are on the crystal's structure and ground state.", "In our tests on crystals of molecules, so narrow a gap in r²SCAN+rVV10 was typically 25 to 40% narrower than HSE06's, which may itself be too narrow."], "on_the_method": {"known_error": "We have no test on crystals of molecules or on bands as narrow as its electrons' and holes', whose masses depend strongly on the functional, and whose real carriers often hop as small polarons."}}, "run_times": {"this_property": ["r²SCAN+rVV10 single point with band energies, 6 runs (56 atoms, 16 k-points): from 12 s (bands at 1 k-point) to 1.7 min (bands at 320 k-points) on 16 vCPUs (Intel Xeon), summing to 4.8 min.", "BoltzTraP2, band interpolation and Boltzmann transport (56 atoms, 6 bands, 227 irreducible k-points): 3 s on 4 vCPUs (AMD EPYC).", "Together these used 77 vCPU-minutes."]}}